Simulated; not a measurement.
{"material": "amorphous Al₆₁B₁₆Zr₁₄Ca₉ oxide", "family": "silicate glasses and oxynitrides", "design": {"base": "Al", "second": "B", "second_percent": 16, "third": "Ca", "third_percent": 9, "fourth": "Zr", "fourth_percent": 14, "nitrogen": 0}, "nominal_atomic_percent": {"Al": 24.16, "B": 6.34, "Ca": 3.56, "O": 60.4, "Zr": 5.54}, "method": "One cell of this glass, which learned potentials quenched from the melt and DFT then relaxed. One cell's values scatter about the glass's. Springs kept the hot anions from pairing. So fast a quench leaves more disorder than a real glass has, and the composition may really crystallise or unmix. VASP then calculated the cells in r²SCAN+rVV10 at one k-point, without spin. A cell counts as relaxed if no force is over 0.15 eV/Å. A learned potential proposes how the ions follow a strain or a field, and directions in which it slides are pinned. That can leave one cell's modulus a fifth too high. The moduli are Voigt's averages, an upper bound. Neighbours are counted within 1.32 times the cation's usual distance to its three nearest anions, and their means are over the cations. The mean bond length averages each kind of bond's median. The formation energy is from the elements' crystals and molecules, whose runs had their own cutoff and k-meshes, with no correction. The electrons' responses are plain r²SCAN's. The spectrum is of independent electrons on a finer mesh, with the empty bands raised by HSE06's shift. Tauc's line is fitted where α is 30,000 to 200,000 per cm, and no gap is given where it ends well below the cells' lowest transitions. The index is at 633 nm, from ε∞ in a finite field, with that spectrum's dispersion.", "check_against_measurements": {"summary": "Against measurements on dense films and bulk glasses of oxides and oxynitrides, this method's mean error, and its root-mean-square error in a change, were: density 1% low and 5% (45 cases); Young's modulus 18% low and 21% (29 cases); index 1% high and 3% (34 cases); dielectric constant κ 3% low and 37% (76 cases); Tauc gap 13% low and 23% (31 cases, and 1 with no value). Over amorphous materials of all sorts, they were 1% high and 2% for 50 bond lengths, and 1% high and 13% for 53 coordination numbers. No formation energy or thermal conductivity was compared.", "properties": {"density": {"bar": "met", "least_change_taken_as_resolved": "12%"}, "Young's modulus": {"bar": "missed, with an error in a change of 21% (23% among films), against a bar of 11% and 64% for predicting no change", "least_change_taken_as_resolved": "26%"}, "refractive index": {"bar": "missed, with an error in a change of 4.1% among films, against a bar of 3.5% and 19% for predicting no change", "least_change_taken_as_resolved": "7%"}, "dielectric constant κ": {"bar": "missed, with an error in a change of 37% (45% among films), against a bar of 15% and 90% for predicting no change", "least_change_taken_as_resolved": "45%"}, "Tauc gap": {"bar": "missed, with an error in a change of 23%, against a bar of 9% and 39% for predicting no change", "least_change_taken_as_resolved": "26%"}, "mean bond length": {"bar": "missed, with an error in a change of 2.7% among films, against a bar of 2% and 22% for predicting no change", "least_change_taken_as_resolved": "4%"}, "mean coordination number": {"bar": "missed, with an error in a change of 13% (15% among films), against a bar of 10% and 69% for predicting no change", "least_change_taken_as_resolved": "17%"}}}, "atoms_in_the_cell": {"Al": 24, "B": 6, "Ca": 4, "O": 61, "Zr": 6}, "density_g_per_cm3": 3.414, "youngs_modulus_gpa": 109.294, "mean_coordination": 4.7, "mean_bond_length_angstrom": 1.906, "formation_energy_ev_per_atom": -3.213, "static_dielectric_constant": 9.947, "refractive_index": 1.751, "tauc_gap_ev": 5.56, "bulk_modulus_gpa": 96.911, "shear_modulus_gpa": 41.651, "electronic_dielectric_constant": 3.005, "hse06_gap_between_levels_at_gamma_ev": 5.668, "failures": [], "structure_from_the_learned_potential": {"cubic_cell_side_angstrom": 10.529, "positions_angstrom": {"Al": [[3.446, 6.751, 4.767], [7.03, 2.277, 4.446], [9.232, 7.464, 6.22], [1.398, 0.271, 9.193], [5.802, 1.506, 9.954], [4.205, 7.309, 9.471], [7.601, 7.982, 4.204], [1.512, 5.968, 6.57], [7.053, 5.856, 8.922], [4.686, 4.287, 9.402], [4.432, 7.104, 1.811], [4.114, 10.271, 0.581], [1.7, 8.873, 0.546], [1.288, 2.976, 5.587], [3.29, 0.612, 5.58], [9.258, 0.284, 10.241], [5.441, 10.409, 3.426], [2.688, 9.199, 3.203], [2.031, 4.442, 3.286], [5.261, 9.994, 8.037], [10.232, 10.04, 7.358], [2.926, 8.654, 7.506], [0.418, 0.105, 4.623], [4.065, 3.886, 5.451]], "B": [[4.57, 2.363, 7.443], [1.37, 6.848, 9.131], [8.45, 8.416, 8.735], [6.866, 10.347, 5.832], [9.178, 0.834, 2.593], [2.912, 4.706, 0.884]], "Ca": [[1.41, 1.597, 1.385], [8.657, 2.232, 7.322], [7.069, 9.148, 0.86], [5.048, 3.162, 2.197]], "O": [[3.87, 7.759, 3.385], [7.696, 1.517, 9.863], [3.828, 10.352, 4.135], [2.819, 9.904, 9.801], [9.671, 5.706, 2.835], [2.629, 10.142, 1.716], [6.674, 9.589, 4.571], [5.217, 1.435, 8.184], [3.774, 10.122, 6.879], [5.945, 1.509, 3.294], [0.466, 10.322, 0.156], [9.813, 0.293, 5.909], [3.577, 7.865, 0.495], [0.248, 3.008, 6.972], [5.282, 5.917, 9.292], [7.588, 7.101, 5.874], [4.634, 8.352, 8.186], [7.915, 5.382, 10.411], [1.365, 9.654, 7.728], [5.579, 10.198, 9.844], [9.551, 3.522, 9.235], [9.787, 2.906, 1.359], [0.008, 6.404, 5.789], [1.89, 4.087, 1.553], [5.226, 9.63, 1.913], [8.534, 1.714, 3.457], [3.875, 5.357, 1.64], [10.48, 0.547, 2.979], [6.774, 6.345, 3.725], [9.994, 0.708, 8.609], [8.191, 3.737, 4.931], [5.769, 3.481, 4.995], [4.621, 5.634, 5.425], [6.687, 9.764, 7.016], [6.047, 7.062, 1.167], [5.934, 3.352, 10.231], [1.955, 6.049, 3.982], [4.466, 3.667, 7.789], [9.374, 8.497, 7.644], [1.391, 9.173, 4.433], [8.296, 8.016, 2.484], [2.299, 4.361, 6.201], [8.632, 0.349, 1.448], [3.034, 4.51, 10.057], [9.341, 8.396, 4.71], [1.312, 8.078, 2.15], [1.715, 2.001, 9.48], [7.206, 4.834, 7.506], [4.442, 1.517, 0.646], [8.563, 9.29, 9.738], [0.87, 5.778, 8.32], [0.816, 7.536, 10.104], [2.618, 7.364, 6.203], [0.667, 3.54, 4.029], [7.48, 4.047, 2.13], [1.697, 1.284, 5.211], [7.129, 1.153, 5.79], [3.962, 2.133, 6.219], [2.625, 7.174, 8.66], [7.535, 7.474, 8.733], [3.359, 3.508, 3.863]], "Zr": [[0.201, 7.339, 3.583], [6.752, 5.209, 5.569], [0.863, 3.619, 8.741], [9.331, 3.692, 3.184], [8.164, 3.363, 0.191], [7.662, 6.172, 1.875]]}}, "structure_relaxed_by_dft": {"cubic_cell_side_angstrom": 10.524, "positions_angstrom": {"Al": [[3.442, 6.749, 4.761], [7.026, 2.271, 4.436], [9.229, 7.452, 6.226], [1.392, 0.274, 9.189], [5.797, 1.507, 9.949], [4.203, 7.303, 9.462], [7.601, 7.979, 4.207], [1.516, 5.963, 6.576], [7.05, 5.843, 8.914], [4.677, 4.285, 9.389], [4.433, 7.1, 1.808], [4.107, 10.272, 0.582], [1.699, 8.871, 0.549], [1.288, 2.974, 5.59], [3.287, 0.61, 5.577], [9.252, 0.285, 10.24], [5.438, 10.395, 3.422], [2.681, 9.189, 3.2], [2.02, 4.438, 3.281], [5.264, 9.987, 8.033], [10.223, 10.055, 7.347], [2.928, 8.653, 7.499], [0.415, 0.105, 4.623], [4.064, 3.878, 5.435]], "B": [[4.582, 2.357, 7.428], [1.359, 6.85, 9.134], [8.453, 8.414, 8.727], [6.87, 10.338, 5.835], [9.176, 0.836, 2.596], [2.901, 4.713, 0.877]], "Ca": [[1.42, 1.602, 1.388], [8.641, 2.277, 7.3], [7.06, 9.153, 0.865], [5.044, 3.158, 2.206]], "O": [[3.869, 7.754, 3.382], [7.688, 1.508, 9.879], [3.826, 10.34, 4.135], [2.811, 9.9, 9.8], [9.678, 5.705, 2.829], [2.631, 10.143, 1.718], [6.668, 9.578, 4.57], [5.229, 1.427, 8.175], [3.778, 10.122, 6.878], [5.951, 1.496, 3.276], [0.464, 10.318, 0.161], [9.794, 0.31, 5.898], [3.564, 7.85, 0.493], [0.25, 3.017, 6.975], [5.281, 5.912, 9.279], [7.583, 7.095, 5.881], [4.636, 8.344, 8.18], [7.905, 5.371, 10.407], [1.365, 9.662, 7.715], [5.566, 10.193, 9.842], [9.543, 3.516, 9.243], [9.779, 2.881, 1.376], [0.014, 6.399, 5.791], [1.871, 4.1, 1.545], [5.21, 9.613, 1.911], [8.532, 1.713, 3.469], [3.872, 5.356, 1.634], [10.485, 0.555, 2.981], [6.79, 6.339, 3.725], [9.993, 0.715, 8.61], [8.189, 3.724, 4.945], [5.766, 3.484, 4.957], [4.619, 5.626, 5.412], [6.699, 9.748, 7.021], [6.047, 7.058, 1.163], [5.93, 3.355, 10.214], [1.956, 6.047, 3.975], [4.47, 3.663, 7.774], [9.378, 8.506, 7.636], [1.39, 9.169, 4.436], [8.291, 8.016, 2.483], [2.306, 4.363, 6.192], [8.625, 0.338, 1.456], [3.021, 4.514, 10.04], [9.337, 8.388, 4.715], [1.317, 8.082, 2.154], [1.718, 2.001, 9.48], [7.213, 4.803, 7.509], [4.444, 1.522, 0.65], [8.542, 9.297, 9.728], [0.868, 5.775, 8.322], [0.801, 7.529, 10.114], [2.618, 7.36, 6.198], [0.666, 3.54, 4.036], [7.474, 4.048, 2.139], [1.692, 1.28, 5.223], [7.107, 1.155, 5.79], [3.975, 2.127, 6.198], [2.614, 7.186, 8.659], [7.556, 7.448, 8.722], [3.346, 3.495, 3.85]], "Zr": [[0.203, 7.337, 3.587], [6.748, 5.206, 5.566], [0.866, 3.623, 8.749], [9.319, 3.694, 3.198], [8.161, 3.352, 0.198], [7.672, 6.174, 1.868]]}}, "run_times": ["melt and quench on the learned potential PET-MAD-S 1.6 (with VASP's single points, to correct its pressure), 6 runs (96 to 101 atoms): 5,838 to 6,295 s each on 4 vCPUs (AMD EPYC).", "r²SCAN+rVV10 relaxation in VASP, 6 runs (96 to 101 atoms): 328 to 849 s each on 16 vCPUs (AMD EPYC).", "r²SCAN response to a field in VASP, 4 runs (98 to 101 atoms): 698 to 1,984 s each on 16 vCPUs (AMD EPYC, Intel Xeon).", "r²SCAN+rVV10 force constants in VASP, 4 runs (98 to 101 atoms): 457 to 849 s each on 16 vCPUs (AMD EPYC, Intel Xeon).", "r²SCAN+rVV10 elastic constants in VASP, 6 runs (96 to 101 atoms): 670 to 2,327 s each on 16 vCPUs (AMD EPYC, Intel Xeon).", "HSE06 levels in VASP, 4 runs (98 to 101 atoms): 133 to 155 s each on 16 vCPUs (AMD EPYC, Intel Xeon).", "r²SCAN optical spectrum in VASP, 4 runs (98 to 101 atoms): 398 to 856 s each on 16 vCPUs (AMD EPYC, Intel Xeon)."]}